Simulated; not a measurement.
{"material": "amorphous As₃₅Ge₁₃Se₅₂", "family": "infrared chalcogenide glasses", "design": {"base": "Se", "second": "As", "second_percent": 35, "third": "Ge", "third_percent": 13, "fourth": null, "fourth_percent": 0}, "nominal_atomic_percent": {"As": 35.0, "Ge": 13.0, "Se": 52.0}, "method": "One cell of this glass, which learned potentials quenched from the melt and DFT then relaxed. One cell's values scatter about the glass's. The melts were cooled under a load, which was chosen to bring six trial glasses near their measured densities. So fast a quench leaves more disorder than a real glass has, and the composition may really crystallise or unmix. VASP then calculated the cells in r²SCAN+rVV10 at one k-point, without spin. A cell counts as relaxed if no force is over 0.15 eV/Å. A learned potential proposes how the ions follow a strain or a field, and directions in which it slides are pinned. That can leave one cell's modulus a fifth too high. The moduli are Voigt's averages, an upper bound. Neighbours are counted within 0.4 Å of the sum of their covalent radii but not across four-membered rings, and their means are over the atoms. The mean bond length averages each kind of bond's median. The formation energy is from the elements' crystals and molecules, whose runs had their own cutoff and k-meshes, with no correction. The electrons' responses are plain r²SCAN's. The spectrum is of independent electrons on a finer mesh, with the empty bands raised by HSE06's shift. Tauc's line is fitted where α is 100,000 to 400,000 per cm. The index is at 1550 nm, from that spectrum alone. The index leaves out the defects' absorption, below the Tauc gap or under 0.25 eV in r²SCAN. A nearly gapless cell's index can be a fifth from the others'.", "check_against_measurements": {"summary": "Against measurements on chalcogenide films and glasses, this method's mean error, and its root-mean-square error in a change, were: density 3% low and 4% (32 cases, and 1 with no value); Young's modulus 14% low and 20% (32 cases); index 7% high and 11% (18 cases); dielectric constant κ 4% high and 24% (8 cases, and 2 with no value); Tauc gap 22% low and 29% (27 cases). Over amorphous materials of all sorts, they were 1% high and 2% for 50 bond lengths, and 1% high and 13% for 53 coordination numbers. Between like materials the Tauc gap did no better than predicting no change. There were too few cases to judge dielectric constant κ. No formation energy or thermal conductivity was compared.", "properties": {"density": {"bar": "met", "least_change_taken_as_resolved": "10%"}, "Young's modulus": {"bar": "missed, with an error in a change of 20%, against a bar of 13% and 44% for predicting no change", "least_change_taken_as_resolved": "22%"}, "refractive index": {"bar": "missed, with an error in a change of 11%, against a bar of 3.5% and 22% for predicting no change", "least_change_taken_as_resolved": "13%"}, "mean bond length": {"bar": "missed, with an error in a change of 2.7% among films, against a bar of 2% and 22% for predicting no change", "least_change_taken_as_resolved": "4%"}, "mean coordination number": {"bar": "missed, with an error in a change of 13% (15% among films), against a bar of 10% and 69% for predicting no change", "least_change_taken_as_resolved": "17%"}}, "failed": {"Tauc gap, between like materials": "an error in a change of 29%, against a bar of 9% and 24% for predicting no change"}}, "atoms_in_the_cell": {"As": 34, "Ge": 13, "Se": 51}, "density_g_per_cm3": 4.237, "youngs_modulus_gpa": 11.407, "mean_coordination": 2.592, "mean_bond_length_angstrom": 2.419, "formation_energy_ev_per_atom": -0.085, "bulk_modulus_gpa": 11.779, "shear_modulus_gpa": 4.261, "failures": [], "structure_from_the_learned_potential": {"cubic_cell_side_angstrom": 14.321, "positions_angstrom": {"As": [[12.378, 6.612, 1.745], [0.834, 3.836, 9.902], [10.896, 13.628, 3.762], [11.173, 6.369, 9.346], [0.337, 3.119, 4.305], [13.754, 3.093, 2.007], [0.489, 5.588, 4.42], [4.323, 13.039, 9.103], [10.478, 10.08, 1.247], [3.879, 8.005, 12.765], [9.955, 6.055, 11.546], [12.194, 5.648, 12.565], [7.309, 5.529, 2.967], [0.65, 1.06, 1.328], [13.715, 13.082, 5.884], [7.731, 8.39, 8.709], [8.269, 8.604, 6.258], [8.611, 0.281, 6.362], [3.471, 13.99, 6.934], [0.958, 3.943, 13.059], [9.252, 0.905, 2.789], [2.918, 2.011, 1.742], [2.249, 11.141, 12.772], [1.717, 4.794, 7.76], [9.647, 3.656, 11.218], [10.931, 0.834, 5.742], [8.758, 6.008, 0.951], [6.355, 5.323, 7.169], [8.576, 0.205, 11.472], [4.855, 8.071, 6.159], [5.575, 7.268, 8.474], [4.712, 10.71, 8.257], [11.947, 3.209, 12.069], [1.859, 12.241, 0.639]], "Ge": [[11.202, 10.754, 5.767], [8.546, 11.987, 13.924], [3.878, 2.381, 11.251], [1.767, 8.605, 8.165], [5.168, 6.796, 1.076], [12.809, 2.968, 9.79], [6.575, 0.496, 12.978], [13.638, 9.676, 0.122], [8.979, 2.944, 13.456], [2.974, 12.882, 3.681], [13.246, 11.115, 8.804], [6.269, 1.649, 8.42], [14.262, 13.876, 10.289]], "Se": [[10.575, 12.476, 0.702], [8.391, 2.323, 7.654], [12.456, 5.845, 4.022], [4.475, 12.396, 5.444], [13.816, 12.005, 0.563], [6.478, 7.803, 2.798], [10.604, 2.485, 4.025], [6.658, 13.151, 0.362], [1.02, 14.08, 4.44], [0.7, 12.506, 7.929], [6.709, 10.391, 9.561], [13.223, 6.629, 10.613], [8.27, 9.773, 0.35], [3.351, 4.212, 12.694], [13.7, 8.867, 8.125], [4.587, 5.749, 5.603], [2.547, 8.795, 5.957], [9.531, 11.742, 4.405], [2.167, 1.838, 9.667], [11.179, 11.884, 7.854], [14.147, 5.797, 6.734], [5.856, 3.207, 10.189], [10.122, 4.014, 0.941], [4.479, 10.309, 13.104], [10.105, 7.282, 2.465], [2.611, 10.867, 2.473], [13.39, 10.945, 4.837], [2.404, 6.589, 9.214], [13.034, 11.758, 10.998], [11.524, 9.157, 13.561], [0.913, 9.098, 12.786], [4.712, 1.705, 6.642], [8.849, 12.18, 11.587], [6.596, 13.716, 9.054], [4.264, 0.32, 12.378], [12.34, 0.734, 9.222], [13.746, 8.548, 2.231], [0.973, 4.691, 1.071], [8.381, 6.2, 6.157], [2.857, 10.042, 9.7], [11.385, 4.203, 8.321], [2.691, 2.902, 3.958], [6.682, 2.652, 13.955], [7.443, 0.699, 4.307], [10.692, 8.479, 6.186], [4.185, 0.054, 2.265], [2.978, 7.506, 0.649], [6.098, 7.121, 13.232], [0.669, 1.542, 13.304], [9.974, 0.778, 13.359], [5.349, 4.609, 1.89]]}}, "structure_relaxed_by_dft": {"cubic_cell_side_angstrom": 14.337, "positions_angstrom": {"As": [[12.328, 6.728, 1.744], [0.765, 3.929, 9.949], [10.915, 13.684, 3.759], [11.241, 6.304, 9.313], [0.272, 3.166, 4.348], [13.76, 3.132, 2.018], [0.432, 5.638, 4.445], [4.243, 13.071, 9.167], [10.486, 10.078, 1.289], [3.863, 8.016, 12.735], [10.133, 6.098, 11.601], [12.403, 5.595, 12.532], [7.276, 5.448, 3.048], [0.659, 1.09, 1.412], [13.707, 13.148, 5.96], [7.803, 8.487, 8.601], [8.331, 8.465, 6.129], [8.559, 0.281, 6.366], [3.368, 14.119, 7.001], [0.986, 3.994, 13.172], [9.248, 0.905, 2.78], [2.917, 2.076, 1.794], [2.194, 11.12, 12.717], [1.649, 4.722, 7.764], [9.693, 3.691, 11.267], [10.907, 0.837, 5.769], [8.69, 5.901, 1.003], [6.416, 5.325, 7.31], [8.524, 0.194, 11.468], [4.932, 8.049, 6.066], [5.619, 7.389, 8.429], [4.678, 10.779, 8.213], [11.975, 3.16, 12.099], [1.858, 12.289, 0.564]], "Ge": [[11.222, 10.786, 5.703], [8.511, 12.011, 13.97], [3.844, 2.426, 11.305], [1.807, 8.542, 8.105], [5.201, 6.806, 1.058], [12.844, 2.904, 9.811], [6.567, 0.512, 13.014], [13.647, 9.71, 0.1], [9.045, 2.943, 13.498], [2.864, 12.962, 3.723], [13.314, 11.006, 8.747], [6.244, 1.687, 8.478], [0.088, 13.721, 10.25]], "Se": [[10.57, 12.483, 0.678], [8.371, 2.326, 7.663], [12.412, 5.889, 3.995], [4.3, 12.44, 5.525], [13.826, 12.064, 0.429], [6.512, 7.748, 2.836], [10.653, 2.463, 4.014], [6.619, 13.18, 0.381], [0.957, 14.215, 4.504], [0.776, 12.403, 7.873], [6.73, 10.481, 9.448], [13.361, 6.488, 10.48], [8.264, 9.792, 0.405], [3.382, 4.269, 12.754], [13.75, 8.784, 7.992], [4.714, 5.681, 5.642], [2.615, 8.771, 5.91], [9.518, 11.807, 4.406], [2.088, 1.853, 9.805], [11.26, 11.857, 7.827], [14.097, 5.79, 6.761], [5.8, 3.269, 10.215], [10.162, 3.983, 1.01], [4.456, 10.333, 13.02], [10.023, 7.327, 2.431], [2.47, 10.963, 2.485], [13.402, 11.082, 4.758], [2.54, 6.54, 9.118], [13.144, 11.616, 10.954], [11.526, 9.152, 13.591], [0.915, 9.047, 12.8], [4.714, 1.737, 6.677], [8.783, 12.18, 11.623], [6.522, 13.767, 9.14], [4.239, 0.372, 12.449], [12.548, 0.653, 9.187], [13.692, 8.666, 2.264], [1.075, 4.68, 1.146], [8.546, 6.08, 6.391], [2.868, 9.993, 9.662], [11.368, 4.088, 8.344], [2.653, 2.965, 4.024], [6.744, 2.664, 14.021], [7.415, 0.75, 4.307], [10.771, 8.497, 6.036], [4.147, 0.103, 2.368], [3.019, 7.548, 0.635], [6.092, 7.139, 13.216], [0.672, 1.576, 13.4], [9.997, 0.754, 13.349], [5.306, 4.619, 1.916]]}}, "run_times": ["melt and quench on a learned NEP in LAMMPS, and an anneal on PET-MAD-S 1.6, 6 runs (98 to 102 atoms): 989 to 1,809 s each on 4 vCPUs (AMD EPYC).", "r²SCAN+rVV10 relaxation in VASP, 6 runs (98 to 102 atoms): 488 to 1,731 s each on 16 vCPUs (AMD EPYC, Intel Xeon).", "r²SCAN response to a field in VASP, 4 runs (98 to 102 atoms): 1,156 to 3,059 s each on 16 vCPUs (AMD EPYC, Intel Xeon).", "r²SCAN+rVV10 force constants in VASP, 4 runs (98 to 102 atoms): 624 to 737 s each on 16 vCPUs (AMD EPYC).", "r²SCAN+rVV10 elastic constants in VASP, 6 runs (98 to 102 atoms): 666 to 1,171 s each on 16 vCPUs (AMD EPYC, Intel Xeon).", "HSE06 levels in VASP, 4 runs (98 to 102 atoms): 275 to 319 s each on 16 vCPUs (AMD EPYC).", "r²SCAN optical spectrum in VASP, 4 runs (98 to 102 atoms): 355 to 596 s each on 16 vCPUs (AMD EPYC, Intel Xeon)."]}